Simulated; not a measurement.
{"material": "amorphous Si₃₉Ge₂₅S₃₆", "nominal_atomic_percent": {"Ge": 25.0, "S": 36.0, "Si": 39.0}, "how_its_cells_were_made": "A learned potential (a NEP) cooled 6 melts of about 100 atoms (starting temperature 1200 K) at 0.7 K/ps, under 0.3 GPa, and another, PET-MAD, annealed them. VASP, in r²SCAN+rVV10 without spin, then relaxed each glass's atoms and volume at 0 K. The melts were cooled under a load, which was chosen to bring six trial glasses near their measured densities. So fast a quench leaves more disorder than a real glass has, and the composition may really crystallise or unmix.", "cell": "Number 6 of 6. One cell's values scatter about the glass's.", "atoms_in_the_cell": {"Ge": 25, "S": 36, "Si": 39}, "structure": {"method": "A learned potential's quench, last relaxed in r²SCAN+rVV10 by our DFT code.", "cubic_cell_side_angstrom": 13.138, "positions_angstrom": {"Ge": [[9.35, 4.35, 0.02], [4.52, 4.7, 7.02], [9.4, 0.37, 9.93], [11.05, 0.46, 11.88], [9.74, 2.45, 2.79], [5.73, 4.42, 9.23], [0.04, 1.95, 5.81], [6.07, 12.11, 3.66], [3.8, 6.33, 1.57], [12.13, 9.83, 1.66], [2.32, 10.05, 3.67], [5.86, 1.55, 3.31], [11.93, 4.94, 9.98], [10.78, 1.9, 6.1], [8.9, 11.45, 0.77], [9.71, 9.48, 4.54], [1.6, 5.41, 4.75], [8.57, 9.13, 2.2], [4.86, 3.5, 4.78], [9.7, 1.93, 0.38], [2.08, 5.03, 7.14], [7.62, 0.56, 0.21], [9.01, 11.77, 5.13], [11.11, 5.62, 1.27], [10.51, 8.05, 1.13]], "S": [[10.7, 11.92, 6.81], [12.43, 2.63, 9.26], [4.41, 5.83, 10.54], [10.12, 5.62, 4.85], [5.49, 11.5, 5.81], [8.73, 4.6, 10.99], [0.93, 12.9, 9.23], [2.3, 0.45, 3.38], [0.28, 7.24, 4.69], [1.59, 7.03, 1.1], [7.1, 6.39, 8.74], [11.91, 5.42, 7.62], [7.03, 4.46, 4.82], [4.51, 11.55, 9.79], [6.82, 7.82, 5.59], [8.77, 3.84, 7.84], [0.58, 9.96, 6.92], [3.97, 1.87, 9.48], [10.98, 9.97, 9.43], [1.73, 7.1, 7.93], [1.15, 5.37, 10.26], [5.1, 8.13, 1.39], [11.71, 12.91, 3.16], [6.41, 8.73, 11.2], [0.23, 1.68, 0.8], [5.49, 11.15, 0.03], [3.1, 3.27, 1.77], [7.73, 10.68, 8.25], [3.08, 0.21, 6.64], [4.71, 8.54, 8.17], [3.34, 8.65, 5.11], [7.22, 1.03, 7.26], [8.48, 10.88, 11.71], [10.45, 7.87, 11.98], [3.04, 9.02, 11.61], [0.49, 11.46, 11.98]], "Si": [[1.23, 9.13, 1.69], [1.6, 1.96, 12.25], [5.66, 6.93, 7.12], [0.3, 5.18, 0.71], [2.02, 10.35, 12.97], [5.54, 1.65, 0.91], [7.31, 4.95, 1.21], [11.1, 4.38, 3.39], [5.53, 7.47, 9.8], [10.45, 4.28, 6.54], [11.61, 11.3, 12.91], [3.55, 11.92, 0.63], [5.82, 3.72, 12.99], [4.82, 10.17, 11.41], [6.12, 6.42, 4.16], [11.67, 10.79, 3.77], [3.9, 5.58, 3.86], [3.68, 11.94, 2.98], [4.94, 0.31, 10.71], [0.98, 3.32, 1.96], [1.39, 0.04, 5.28], [0.53, 10.97, 5.02], [7.29, 12.08, 6.69], [9.69, 11.48, 8.63], [0.92, 2.99, 7.78], [2.27, 1.18, 8.34], [10.05, 0.62, 4.21], [1.56, 4.34, 12.03], [9.22, 1.71, 7.91], [7.52, 3.34, 2.95], [1.49, 8.22, 6.14], [3.73, 0.82, 12.69], [6.94, 7.19, 2.08], [0.05, 1.08, 10.7], [3.64, 4.56, 0.02], [0.12, 3.62, 4.07], [7.26, 0.89, 10.96], [10.37, 9.94, 11.48], [7.03, 3.27, 11.01]]}}, "density": {"method": "The volume that VASP's r²SCAN+rVV10 gave after the learned potential's quench.", "known_error": "It was about 4% under the measured density in 32 chalcogenide glasses and films.", "g_per_cm3": 2.98}, "thermal_conductivity": {"method": "Calculated by the harmonic theory of Allen and Feldman, in r²SCAN+rVV10 without spin, by our plane-wave PAW DFT code. That relaxed the cell's atoms again at its volume, to 0.003 eV/Å, and found its force constants by perturbation theory, at 300 eV and Γ. They were interpolated to 4×4×4 wavevectors, with the long-ranged forces of the Born charges. A mode's diffusivity sums its couplings to the others by the heat flux, and we gave that sum's delta function a Gaussian's standard deviation of 0.76 meV, which is four spacings of the lower half of the modes. The modes have Bose–Einstein statistics, and the structure is frozen at every temperature. Anharmonicity, the long free paths of sound waves, any electrons' heat and a film's interfaces are left out.", "known_error": "It usually reads low, and it failed its check on changes. For about 35 chalcogenide glasses and films at room temperature, it gave a median of about 0.75 of the measured value, and 0.6 to 1.15 for eight in ten. Most bulk selenides read about 0.7, as did Ge₂Sb₂Te₅, the best-measured film, while one laboratory's films and two Te-rich glasses mostly read high. It followed the changes among bulk Ge–Ga–Se glasses, but among like tellurides it did worse than assuming none. Other temperatures are unchecked, and many such glasses soften or crystallise below 600 K.", "at_300_k_w_per_m_k": 0.308, "along_x_y_and_z_at_300_k_w_per_m_k": [0.292, 0.293, 0.338], "by_temperature_w_per_m_k": {"100 K": 0.237, "150 K": 0.273, "200 K": 0.291, "250 K": 0.301, "300 K": 0.308, "400 K": 0.314, "500 K": 0.318, "600 K": 0.319}}, "dielectric_response": {"method": "Perturbation theory in r²SCAN+rVV10 by our DFT code, on one shifted k-point, with the ions' part from the harmonic modes at Γ. One soft mode can dominate that part in a cell.", "known_error": "These weren't checked against measurements, and defect levels in a quenched cell's gap can inflate them. In 99 chalcogenide cells the electronic constant was a median 6% above that of a method in VASP, and the static one 9%. In this cell, the program warned that the k-points may be too few for this response.", "electronic_dielectric_constant": 10.5, "static_dielectric_constant": 14.0, "mean_born_charges_e": {"Ge": 0.66, "S": -1.82, "Si": 1.25}}, "run_times": ["r²SCAN+rVV10 relaxation, perturbation theory with a field and Allen–Feldman sums in our DFT code (100 atoms): 441 s on 16 vCPUs (AMD EPYC)."]}